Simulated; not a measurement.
{"formula": "Ca5Sn2As6", "space_group": "Pbam", "property": "barrier to an ion's migration", "of": {"ion": "Ca", "charge": 2, "mechanism": "vacancy", "path": "the easiest that leads in all three directions"}, "method": {"name": "r²SCAN+rVV10 in a supercell, on paths from nudged elastic bands in the learned potential PET-MAD", "program": "The DFT code, with UPET 0.3.1 and ASE 3.30 for the paths", "known_error": "For doubly charged ions in crystals without moments we have compared only four barriers with measurements, which plain r²SCAN missed by 0.1 to 0.3 eV, three of them too low."}, "notes": ["The barrier is the least energy, above the lowest form of one isolated vacancy, at which the hops that were found join into one network in three directions. The energy to make the vacancy, its binding to other defects, and zero-point motion are left out.", "The supercell has 78 atoms and repeats every 11.8 Å, with the crystal's lattice held. The vacancy is made by removing Ca²⁺, against a uniform background charge, so no polaron goes with it.", "The potential's own figures and the size corrections come from structures that the learned potential PET-MAD relaxed and DFT didn't. The potential was trained on r²SCAN, and has no notion of charge.", "Each energy has its own size correction, for the strain between the defect and its periodic copies, which the potential finds in a cell of 312 atoms. By a sum over point charges, the charge's interaction with its copies makes the barrier too high by about 0.4 eV divided by the static permittivity, which wasn't calculated.", "An element's sites are numbered in the order in which the structure lists them.", "The search follows a limited number of forms and hops, and can miss a lower path.", "Fixed settings of the search for hops, unless a run says otherwise: BFGS relaxes the defect's forms to 0.015 eV/Å or for 150 steps, whichever comes first. Each hop is first relaxed halfway along, in up to 5 of the roomiest ways past the atoms in between. Only hops that may bear on a barrier, and a few more, get a band, by one of those ways. Another way gets one only if its middle lies below that band's top, so a lower way can be missed. A band starts with 5 to 9 images between its ends, and has springs of 1 eV/Å² and the improved tangent. FIRE moves it to 0.3 eV/Å or for 25 steps, and then, with its top image climbing and looser limits for the others, to 0.04 eV/Å or for 80 steps. A band that passes a resting place is split there. A top image that hasn't settled is then moved on its own, by BFGS. A hop is given up if its ends relax to other places, if over 0.12 eV/Å is left on its top image, or if an atom jumps over 2.2 Å between images. In a larger cell BFGS relaxes each form and saddle to 0.01 eV/Å or for 110 steps, with a saddle kept from moving along its unstable mode, or along its band if none is found. It counts as lost there if its fastest atom's distance to one of its 4 nearest neighbours changes by over 0.3 Å. Any band still running 120 minutes into the search is stopped, and so is any relaxation at 180 minutes.", "Fixed settings of the denser bands in PET-MAD: up to 12 hops that still have no saddle, and may decide the easiest path or the barrier that was asked for, get such bands from two starts, and keep the lower. Those have 7 to 35 images between their ends, whatever number the run has set, and springs of 5 eV/Å². FIRE moves them whole for up to 250 steps, and only then do their top images climb, by BFGS. They are given up 220 minutes into the search, and in this potential the search's other two limits on time are 180 minutes longer than usual.", "Fixed settings of DFT's correction of a hop: it takes up to 10 quasi-Newton steps, which start from the potential's force constants and move no atom over 0.2 Å. They end once the next is predicted to change the energy by under 0.02 eV, or 0.06 after the last that is allowed, and that change is added. A saddle whose first forces reach 0.15 eV/Å (rms) is also tested by a step off it, if any step is left.", "The values leave out spin–orbit coupling."], "caution": "The crystal's structure or ground state is in some doubt; see the notes after the results.", "structure": {"cell": {"a": 11.806, "b": 13.577, "c": 4.124}, "sites": [["Ca", "2a", 0, 0, 0], ["Ca", "4g", 0.1234, 0.2396, 0], ["Ca", "4g", 0.128, 0.5656, 0], ["Sn", "4h", 0.2141, 0.8927, 0.5], ["As", "4g", 0.1259, 0.7982, 0], ["As", "4h", 0.0674, 0.3877, 0.5], ["As", "4h", 0.1693, 0.0808, 0.5]], "relaxed_in": "r²SCAN+rVV10", "starting_structure": "a calculated one from the Materials Project"}, "values": {"barrier_in_all_three_directions_eV": 1.56, "hops_calculated_in_DFT": [{"between": "Ca3 and Ca2", "length_Å": 3.97, "direction": "in the ab plane", "saddle_above_the_lowest_form_eV": 1.56}], "energy_above_the_lowest_form_eV": {"Ca3": 0.0, "Ca1": 0.07}, "neighbours_of_the_moving_ion": {"at_the_limiting_saddle": "3 As at 2.68 to 2.72 Å and 1 Ca at 3.64 Å", "nearest_other_atom_there": "Sn at 4.18 Å", "nearest_As_there_had_they_not_moved": "2.19 to 2.40 Å", "nearest_As_when_it_is_on_its_lattice_site": "6 at 2.96 to 3.06 Å"}, "size_correction_in_the_barrier_eV": 0.04, "by_the_learned_potential_alone": {"barrier_in_all_three_directions_eV": 1.5, "energies_along_the_limiting_hop_without_size_correction_eV": [0.06, 0.27, 0.77, 1.3, 1.5, 1.27, 0.82, 0.39, 0.2], "limiting_hop_bows_by_Å": 0.2}}, "ground_state": {"method": "r²SCAN+rVV10", "program": "dft", "energy_above_hull_meV_per_atom": 0, "magnetic_order": "none"}, "notes_on_the_results": {"notes": ["As the potential relaxes it, without DFT, the vacancy is lowest at Ca1. It is 0.02 eV higher at Ca3 and 0.21 eV higher at Ca2.", "For the vacancy, DFT's energy is that of a structure which the potential relaxed and DFT didn't, since DFT's forces on it were already small. The path also needs 3 other kinds of hop, with lower saddles, which this calculation left to the potential.", "On the potential's vacancy and saddle, r²SCAN+rVV10 found forces of 0.06 eV/Å (rms). Relaxing the saddle in r²SCAN+rVV10 moved atoms by up to 0.08 Å. That took 1 step for the saddle.", "Of 15 candidate hops, the potential has a finished band for 7. With no correction for the cell's size, it has the limiting hop's top at 1.50 eV. The lowest hops that this calculation left to the potential are one from Ca3 to Ca3, of 3.51 Å along ⟨210⟩, with its top at 0.40 eV; one from Ca3 to Ca3, of 4.12 Å along c, at 0.55 eV; one from Ca1 to Ca2, of 3.56 Å along ⟨120⟩, at 1.00 eV. Those with no finished band include one from Ca3 to Ca2, of 5.59 Å, whose roughly relaxed middle lies at 2.93 eV.", "The easiest path, which crosses the crystal along c, takes 0.45 eV, by a calculation that rests partly on structures which only the potential relaxed.", "In the supercell the potential has 0.55 eV for the saddle that limits its own easiest path, and on the same structures, with no atom moved, a second potential, PET-OMat, has 0.51 eV.", "The remaining notes are on the crystal's structure and ground state.", "At its size, the gap in r²SCAN+rVV10 is typically 20 to 40% too narrow, by our tests, and can be under half the real one."]}, "run_times": {"this_property": ["The learned potential PET-MAD, relaxations and nudged elastic bands for a vacancy's hops, then single points of the smaller cell in PET-OMat (77 atoms, at least 7 paths, minima and saddles relaxed again with 311 atoms): 9.2 min on 16 vCPUs (AMD EPYC).", "The learned potential PET-MAD, finite-difference Hessian to precondition DFT's steps, 3 runs (77 atoms): 56 to 62 s each on 4 vCPUs (Intel Xeon), summing to 2.9 min.", "r²SCAN+rVV10 single point, 5 runs (77 atoms, 2 k-points, charged cell): 13 to 19 s each on 16 vCPUs (AMD EPYC), summing to 78 s.", "Together these used 3.0 vCPU-hours."]}}